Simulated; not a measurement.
{"fragment": "Sc(cyclo[CCHCHCHCH])", "formula": "ScC5H4", "covered_by": "Sc*, 8 in the cell, or 6.9 a nm²", "face": "Al₃Sc(111)", "about": "Part of a network of reactions for the thermal atomic layer deposition of Al3Sc on itself. The slab was cut from the crystal at rev-vdW-DF2's lattice (a = 4.094 Å), and is 7.3 Å thick, with its lowest 50% of atoms held and Al and Sc outermost. In rev-vdW-DF2 it had the lowest surface energy of 9 endings of 5 low-index faces that aren't polar, each in its smallest cell, at chemical potentials midway between those of the film's equilibria with its two neighbouring solids. In rev-vdW-DF2's tests of this slab with Cl, CO and an adatom, a finer k-mesh than the energies' moved an energy of adsorption by up to 0.03 eV (2.3%), a wider cell (where the site was the same) by 0.04 eV (2.8%), and more held layers by 0.11 eV (7.6%), where the percentages are of those energies' mean size.", "method": "Plane-wave PAW DFT in our DFT code. rev-vdW-DF2 made the structures and vibrations, from starts that learned potentials proposed, and r²SCAN+rVV10, optB88-vdW and RPBE are single points on those structures. optB88-vdW is close kin to rev-vdW-DF2, so their agreement shows little. RPBE has no dispersion, so it binds large fragments too weakly, to the slab and to each other. A star marks what is adsorbed. Energies are electronic, with no zero-point energy unless they say so. PET-MAD ran with D3 dispersion. The slab is Al48Sc16, with its lowest 32 atoms held, in a cell of 1.16 nm² by 25 Å, with a dipole correction. Its k-mesh is 2×2 shifted for structures and 3×3 shifted for energies, which are extrapolated from a Gaussian smearing of 0.2 eV. Each energy had a search for lower electronic states. rev-vdW-DF2's also tested for a magnet, and the other methods have spin only where it found one. But r²SCAN+rVV10, which favours magnets, was tried with spin on this layer in any case. In a bond or a structure the slab's atoms are marked (s) and the layer's (l), and z is from the slab's highest atom under the layer alone. Atoms count as bonded within 1.22 times the sum of their covalent radii plus 0.1 Å, and hollows of different stacking aren't told apart. Wavenumbers are with the slab held still, so by the reduced mass the stretch of a bond to one of its atoms is too low, by up to about half where that atom is much the lighter. The layer is held still too, so the stretch of a heavy atom's bond to one of its light atoms can be several times too low. The layer serves as the surface. Its atoms stay near their places in the lowest arrangement found in which all touch the slab, and none of the slab's moves by over about 1.8 Å. Each energy is taken against that layer alone. Whatever the equation names is added to the whole layer. Whether such a layer would form, or last at a process's temperature, isn't tested here.", "the_layer_alone_in_rev-vdW-DF2": {"copies_by_their_bonds": {"Sc to 3 Al": 7, "Sc to 1 Sc": 1}, "contacts_of_bonding_length_between_copies": {"Sc–Sc": 15}}, "known_errors": ["Against 9 binding energies of H, O and small molecules on Ru, Rh and Ir, derived from measurements, the mean absolute error was 0.33 eV (29% of the mean size) in rev-vdW-DF2, 0.49 (43%) in r²SCAN+rVV10, 0.33 (29%) in optB88-vdW and 0.29 (25%) in RPBE. In rev-vdW-DF2, all of them were too strong. RPBE's error is mostly that of NH₃ and two alkanes, which it binds too weakly or not at all. In rev-vdW-DF2, 7 differences between them of over 0.2 eV (0.61 on average) were 25% off, and 100% had the right sign. So rev-vdW-DF2 missed our pass mark (0.2 eV and 25%, with differences under 50% off and 85% right in sign). Trends between faces are barely tested. No measured case had a halogen, a precursor or a large ligand, or was on Mo or a compound.", "In all 26 whole reactions that were checked against tabulated enthalpies (of metal halides, carbonyls and RuO₄), all four methods put the way from the gaseous precursor to the film too far uphill, by a mean 1.6 to 1.9 eV a molecule (47% to 57% of the mean size). Their spread doesn't show this error, and how it's shared among the steps is unknown.", "That check is of clean faces. Among spectators only two values were checked, water's binding among O on Ru and CO's barrier to burning among O on Rh (with 0.44 of a layer, against the measured 0.5), and the mean absolute error was 0.18 eV (20% of the mean size) in rev-vdW-DF2, 0.33 (37%) in r²SCAN+rVV10, 0.18 (21%) in optB88-vdW and 0.27 (30%) in RPBE. These are too few for a pass.", "A lower arrangement may exist. A fragment that is no step's reactant has seldom had such a start.", "Of 161 random states and tops on covered faces, a search twice as long from another seed found one lower by over 0.1 eV for 29 (18%), by 1.12 eV at most, and only a higher one for 25. It found one for 1 of the 2 that had none.", "In 14 random cases with no spin in the narrower cells, VASP's r²SCAN+rVV10 gave the saddles' heights over their two ends within 0.008 eV of this program's on average (1.0% of their mean size), and 0.04 eV at worst."], "search": "The learned potential PET-MAD relaxed 112 starts, and then 96 changes to the lowest. Another learned potential relaxed the lowest again, with more starts. DFT relaxed 5 of the proposed structures.", "reaction": "Sc(solid) + 5 CH4(g) → Sc(cyclo[CCHCHCHCH])* + 8 H2(g)", "its_energy_eV": {"covered": {"rev-vdW-DF2": 3.07, "r²SCAN+rVV10": 3.61, "optB88-vdW": 3.03, "RPBE": 4.79, "range": "1.76 eV, 49% of their mean size (0.58 eV without RPBE)", "signs": "agree"}, "clean": {"rev-vdW-DF2": 4.12, "r²SCAN+rVV10": 4.71, "optB88-vdW": 4.1, "RPBE": 5.5}}, "rise_from_the_clean_face_eV": {"rev-vdW-DF2": -1.05, "r²SCAN+rVV10": -1.1, "optB88-vdW": -1.07, "RPBE": -0.71, "range": "0.39 eV, 40% of their mean size (0.05 eV without RPBE)", "signs": "agree"}, "in_rev-vdW-DF2": {"bonded": "Sc to 3 Al and 3 Sc; C to 2 Sc; C to 1 Sc (×3)", "bonded_on_the_clean_face": "Sc to 3 Al and 1 Sc; C to 1 Al and 1 Sc; C to 1 Sc; H to 1 Sc", "bonds_to_the_slab_Å": {"Sc1–Al(s)": [2.77, 2.78, 3.0], "Sc1–Sc(l)": [3.2, 3.21], "Sc1–Sc(s)": [3.42], "C2–Sc(l)": [2.3, 2.54], "C3–Sc(l)": [2.48], "C7–Sc(l)": [2.64], "C9–Sc(s)": [2.77]}, "own_bonds_Å": {"Sc1–C2": 2.61, "Sc1–C3": 2.46, "C2–C3": 1.46, "Sc1–C5": 2.42, "C3–C5": 1.42, "Sc1–C7": 2.45, "C5–C7": 1.43, "Sc1–C9": 2.54, "C2–C9": 1.44, "C7–C9": 1.45}, "bader_charge_e": -0.6, "bader_charges_e": {"Sc1": 1.16, "C2": -0.65, "C3": -0.3, "C5": -0.16, "C7": -0.32, "C9": -0.29}, "work_function_eV": {"the_layer_alone": 3.42, "with_it": 3.39}, "wavenumbers_cm-1": "77 115 145 167 170 189 246 284 315 546 569 688 714 721 779 809 843 946 967 1037 1055 1128 1250 1281 1348 1372 2802 2898 2902 3113", "structure_Å": "Sc1 0.00 0.00 2.00; C2 -1.13 -2.21 2.79; C3 -1.33 -1.12 3.74; H4 -2.31 -0.75 4.10; C5 -0.10 -0.71 4.31; H6 0.03 0.04 5.09; C7 0.95 -1.48 3.71; H8 1.95 -1.62 4.15; C9 0.30 -2.40 2.80; H10 0.82 -3.26 2.32; Sc(s) 0.02 -2.82 0.07; Al(s) 0.05 2.05 -0.18; Al(s) 1.48 -0.36 -0.32; Al(s) -1.42 -0.32 -0.36; Sc(l) 2.93 -1.28 1.98; Sc(l) -2.98 -1.20 1.89; Sc(l) -2.60 -4.16 2.07"}, "doubts": ["Some of these results are doubtful; see the notes after them."], "notes_on_the_results": {"doubts": ["Sc(cyclo[CCHCHCHCH])* has a moment in r²SCAN+rVV10 that differs from rev-vdW-DF2's by over 2 μB, so that energy may include the slab's own magnetism."]}, "run_times": ["a search for a fragment's layers with the learned potential PET-MAD (84 atoms): 1,214 s on 16 vCPUs (AMD EPYC).", "anneals by molecular dynamics, and relaxations with a learned potential, and not DFT (72 atoms): 92 s on one shared H100.", "relaxations with a learned potential, and not DFT, 2 runs (72 to 82 atoms): 1 to 29 s each on one shared H100.", "rev-vdW-DF2 relaxation of a slab in our DFT code, 9 runs (72 to 82 atoms): 70 to 613 s each on 16 vCPUs (AMD EPYC, Intel Xeon).", "rev-vdW-DF2 single point on a slab in our DFT code, with a search for lower electronic states, 4 runs (72 to 82 atoms): 18 to 1,256 s each on 16 vCPUs (AMD EPYC, Intel Xeon).", "a search for a fragment's poses with the learned potential PET-MAD (82 atoms): 665 s on 16 vCPUs (Intel Xeon).", "r²SCAN+rVV10 single point on a slab in our DFT code, with a search for lower electronic states, 4 runs (72 to 82 atoms): 138 to 3,130 s each on 16 vCPUs (AMD EPYC, Intel Xeon).", "optB88-vdW single point on a slab in our DFT code, with a search for lower electronic states, 2 runs (72 to 82 atoms): 35 to 116 s each on 16 vCPUs (AMD EPYC, Intel Xeon).", "RPBE single point on a slab in our DFT code, with a search for lower electronic states, 2 runs (72 to 82 atoms): 29 to 72 s each on 16 vCPUs (AMD EPYC, Intel Xeon).", "rev-vdW-DF2 force constants of an adsorbate by finite differences in our DFT code, 2 runs (82 atoms): 510 to 570 s each on 16 vCPUs (AMD EPYC)."]}